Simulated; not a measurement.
{"formula": "W2Ga5", "space_group": "P4/mbm", "property": "surface energy and work function", "of": {"face": "(1 0 0)", "termination": "half a plane of Ga, with Ga at 0.53 Å and W at 1.63 Å beneath it as cut"}, "method": {"name": "r²SCAN on a slab", "program": "dft", "known_error": "In our r²SCAN tests, work functions were 0.2 eV too low on average and up to 0.7 (37 faces of 16 crystals), and five elements' mean surface energies within 21% of measurement; compounds' are untested."}, "notes": ["The surface stress is rough: in our test on one face of a metal, it went from 0.8 to 1.9 N/m with the mesh and the thickness.", "The cut leaves half of one plane on each side, and a face that ends in a whole plane can have very different values.", "The cut breaks 24.4 W–Ga (2.67 to 2.77 Å) and 16.3 Ga–Ga (2.67 to 2.78 Å) bonds per nm², for the two new faces together.", "The slab is bare and stoichiometric. A learned potential (PET-OMat) chose its cut and starting positions, from which r²SCAN relaxed it. A reconstruction may have been missed, and no other thickness was tried.", "The values leave out spin–orbit coupling."], "structure": {"cell": {"a": 9.075, "c": 2.706}, "sites": [["W", "4g", 0.1794, 0.6794, 0], ["Ga", "2c", 0, 0.5, 0.5], ["Ga", "8j", 0.0583, 0.1993, 0.5]], "relaxed_in": "r²SCAN", "starting_structure": "a calculated one from the Materials Project", "slab": {"atoms": 56, "thickness_A": 18.1, "surface_cell": {"a": 2.71, "b": 18.15, "gamma": 90.0}}}, "values": {"surface_energy_J_per_m2": 1.45, "work_function_eV": 4.73, "tensile_surface_stress_averaged_over_directions_N_per_m": 2.2, "outer_atoms_move_out_from_slab_middle_A": {"Ga": 0.06}}, "ground_state": {"method": "r²SCAN", "program": "dft", "energy_above_hull_meV_per_atom": 125, "magnetic_order": "none"}, "notes_on_the_results": {"notes": ["Another cut of this face gives 1.43 J/m², as the mean of its two sides.", "Another cut of this face gives 1.45 J/m², as the mean of its two sides."]}, "run_times": {"this_property": ["The learned potential PET-OMat, first guess at the structure, which DFT may not use (14 atoms): 7 s on 4 vCPUs (AMD EPYC).", "The learned potential PET-OMat, screening and relaxations of candidate slabs, 4 runs (at most 112 atoms): from 62 s (1 face) to 4.8 min (9 faces) on 16 vCPUs (AMD EPYC), summing to 9.2 min.", "r²SCAN relaxation in a fixed cell, 7 runs (cell with vacuum): from 21 s (28 atoms, 42 k-points, 7 steps) to 3.0 min (56 atoms, 28 k-points, 7 steps) on 16 vCPUs (AMD EPYC), summing to 12 min.", "r²SCAN single point, 11 runs: from 18 s (14 atoms, 960 k-points) to 3.0 min (70 atoms, 36 k-points, cell with vacuum) on 16 vCPUs (AMD EPYC), summing to 12 min.", "Together these used 8.8 vCPU-hours.", "These runs were for 7 cuts of its faces together."]}}